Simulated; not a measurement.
{"formula": "MgW4O12", "space_group": "P1", "property": "electric field gradients and quadrupole couplings", "method": {"name": "r²SCAN+U (U = 3 eV on W)", "program": "dft", "known_error": "In our tests on 74 crystals, none a known magnet or with a U, 83 quadrupole couplings lay typically 10% from the measured ones, but small ones can be far off, and in four salts with nearly degenerate d orbitals Fe's Mössbauer splittings were mostly 1.6 to 3 times too large."}, "notes": ["The gradients are for atoms at rest. Vzz is the tensor's principal value of largest size. A coupling is the size of eQVzz/h, for the isotope's tabulated quadrupole moment Q (Stone, IAEA, INDC(NDS)-0833, 2021). A site's number counts its element's sites in the structure's order.", "Spin–orbit coupling is left out, which can move the gradients at and beside W. In our tests it moved some heavy elements' by next to nothing, and Bi's in Bi₂Se₃ by over half.", "We haven't compared a gradient at W1, W2, W3 and W4 with measurement, so the known error doesn't cover it.", "The gradients are those of the magnetic state, whose order, uneven filling of the orbitals or slight distortion can give a site a gradient or an asymmetry that the structure's symmetry forbids. Where it makes a site's atoms differ, the largest is given. An NQR line leaves out the hyperfine field of that order, which would split it.", "The remaining notes are on the crystal's structure and ground state.", "The gap in r²SCAN+U may be too narrow, but a U on Mo or W can also open a gap in a crystal that is really a metal.", "The magnetic orders were compared without spin–orbit coupling, which is strong on W, and can change which is lowest.", "r²SCAN+U can choose the wrong magnetic order, or give one to a crystal that really has none.", "A U can give moments to a compound with one d electron that really has none, as it does the metal SrVO₃, and VO₂, whose ions really pair."], "caution": "Some of these results are doubtful; see the notes after them.", "structure": {"cell": {"a": 5.142, "b": 5.41, "c": 7.443, "alpha": 89.39, "beta": 89.9, "gamma": 90.19}, "sites": [["Mg", "1a", 0.004, -0.0034, 0.0026], ["W", "1a", 0.4913, 0.0405, 0.2688], ["W", "1a", 0.493, 0.0793, 0.757], ["W", "1a", 0.9778, 0.5308, 0.2635], ["W", "1a", 0.9873, 0.564, 0.7566], ["O", "1a", 0.0806, 0.5418, 0.5009], ["O", "1a", 0.1682, 0.2583, 0.1956], ["O", "1a", 0.1739, 0.2553, 0.8222], ["O", "1a", 0.2584, 0.7931, 0.2077], ["O", "1a", 0.2538, 0.7898, 0.8106], ["O", "1a", 0.3926, 0.0664, 0.5051], ["O", "1a", 0.6092, 0.0827, 0.0199], ["O", "1a", 0.6774, 0.3627, 0.3038], ["O", "1a", 0.6825, 0.3824, 0.7226], ["O", "1a", 0.7705, 0.8525, 0.3133], ["O", "1a", 0.7673, 0.8719, 0.7204], ["O", "1a", 0.8966, 0.6132, 0.0198]], "relaxed_in": "r²SCAN+U (U = 3 eV on W)", "starting_structure": "a calculated one from the Materials Project"}, "values": {"sites": {"Mg": {"Vzz_1e21_V_per_m2": 1.23, "asymmetry": 0.65, "Vzz_axis": "at 79° to its shortest bond (to O)", "isotope": "25Mg", "quadrupole_coupling_size_MHz": 5.9, "highest_NQR_line_MHz": 1.65}, "W1": {"Vzz_1e21_V_per_m2": -23.1, "asymmetry": 0.62}, "W2": {"Vzz_1e21_V_per_m2": 6.1, "asymmetry": 0.63}, "W3": {"Vzz_1e21_V_per_m2": -32.9, "asymmetry": 0.3}, "W4": {"Vzz_1e21_V_per_m2": -18.0, "asymmetry": 0.64}, "O1": {"Vzz_1e21_V_per_m2": -3.4, "asymmetry": 1.0, "isotope": "17O", "quadrupole_coupling_size_MHz": 2.11, "highest_NQR_line_MHz": 0.557}, "O2": {"Vzz_1e21_V_per_m2": 3.74, "asymmetry": 0.77, "isotope": "17O", "quadrupole_coupling_size_MHz": 2.31, "highest_NQR_line_MHz": 0.636}, "O3": {"Vzz_1e21_V_per_m2": 4.59, "asymmetry": 0.36, "isotope": "17O", "quadrupole_coupling_size_MHz": 2.84, "highest_NQR_line_MHz": 0.833}, "O4": {"Vzz_1e21_V_per_m2": 4.67, "asymmetry": 0.39, "isotope": "17O", "quadrupole_coupling_size_MHz": 2.89, "highest_NQR_line_MHz": 0.842}, "O5": {"Vzz_1e21_V_per_m2": 3.55, "asymmetry": 0.53, "isotope": "17O", "quadrupole_coupling_size_MHz": 2.2, "highest_NQR_line_MHz": 0.628}, "O6": {"Vzz_1e21_V_per_m2": 3.25, "asymmetry": 0.42, "isotope": "17O", "quadrupole_coupling_size_MHz": 2.01, "highest_NQR_line_MHz": 0.584}, "O7": {"Vzz_1e21_V_per_m2": 4.95, "asymmetry": 0.97, "isotope": "17O", "quadrupole_coupling_size_MHz": 3.06, "highest_NQR_line_MHz": 0.814}, "O8": {"Vzz_1e21_V_per_m2": 4.46, "asymmetry": 0.28, "isotope": "17O", "quadrupole_coupling_size_MHz": 2.76, "highest_NQR_line_MHz": 0.816}, "O9": {"Vzz_1e21_V_per_m2": 2.95, "asymmetry": 0.56, "isotope": "17O", "quadrupole_coupling_size_MHz": 1.83, "highest_NQR_line_MHz": 0.52}, "O10": {"Vzz_1e21_V_per_m2": 3.15, "asymmetry": 0.64, "isotope": "17O", "quadrupole_coupling_size_MHz": 1.95, "highest_NQR_line_MHz": 0.548}, "O11": {"Vzz_1e21_V_per_m2": 2.38, "asymmetry": 0.35, "isotope": "17O", "quadrupole_coupling_size_MHz": 1.47, "highest_NQR_line_MHz": 0.431}, "O12": {"Vzz_1e21_V_per_m2": 5.35, "asymmetry": 0.25, "isotope": "17O", "quadrupole_coupling_size_MHz": 3.31, "highest_NQR_line_MHz": 0.982}}}, "ground_state": {"method": "r²SCAN+U", "program": "dft", "energy_above_hull_meV_per_atom": 79, "magnetic_order": "antiferromagnetic"}, "notes_on_the_results": {"notes": ["Where the asymmetry is near 1, Vzz's sign and axis say little.", "The remaining notes are on the crystal's structure and ground state.", "One compound that might be among its lowest competing phases, W₈O₂₁ (from the Materials Project, space group Pbam, with 116 atoms in its primitive cell), went uncalculated, so the energy above the hull may be too low.", "In rougher runs, whose k-points may differ, another magnetic order has nearly the lowest one's energy, and a gap in r²SCAN+U that is about 0.3 eV narrower.", "The electrons with a U may settle in several states, and this is the lowest that a search found in this cell.", "The ground state's band edges weren't searched for again with spin–orbit coupling, so its gap with that may be too wide."]}, "run_times": {"this_property": ["r²SCAN+U single point with electric field gradients (34 atoms, 96 k-points, spin-polarised): 72 s on 16 vCPUs (AMD EPYC)."]}}